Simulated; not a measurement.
{"formula": "NdSbTe", "space_group": "P4/nmm", "property": "Seebeck coefficient against doping and temperature", "of": {"carriers": "electrons"}, "method": {"name": "Boltzmann equation at a constant relaxation time, on HSE06's bands without spin–orbit coupling, as our own script fitted them to its levels and r²SCAN's", "program": "Our DFT code and BoltzTraP2 26.3.1", "known_error": "In our tests on five undoped semimetals at 300 K, it had the wrong sign in two, and missed the measured coefficients by 8 to 79 μV/K, while it gave another, Fe₂VAl, a false gap of about 1 eV. In later tests with our DFT code on ScAs and WSi₂, whose bands overlap by over 1 eV, it had the right signs, and missed their small coefficients by up to 7 μV/K. Our only test on a doped crystal whose bands overlap by over 0.1 eV in r²SCAN was Cu₃SbSe₄, which is really a semiconductor, and there it missed measured coefficients by up to 370 μV/K. Those tests were with spin–orbit coupling."}, "notes": ["BoltzTraP2 interpolated the bands from 641 k-points that symmetry leaves distinct, and misses further points near the edges by about 30 meV.", "Each mass is that of one parabolic band with as many electrons and the same conductivity or Seebeck coefficient. Those are of the electrons alone, and count the undoped crystal's own among them.", "While one sign of carrier conducts, the coefficient depends on how the relaxation time changes with energy, and not on its length. The second set of values has scattering in proportion to the density of states, which in doped crystals missed measurements by more, nearly always falling short, and sometimes had the wrong sign. Among undoped semimetals it had the measured sign in CoSi, NbP, NbAs, TaAs and ScAs, but on r²SCAN's bands not in Fe₂VAl.", "Doping only moves the Fermi level in the static crystal's bands, which is crude at 10²¹ per cm³. Phonon drag and polarons are left out, and whether the crystal can be so doped or so heated isn't calculated.", "The remaining notes are on the crystal's structure and ground state.", "Nd is calculated as trivalent, with its 4f electrons held in the core, so their moment and levels are left out. Its PAW file is pslibrary's, regenerated with an added f projector that was set by agreement with VASP.", "The ground state's values with spin–orbit coupling are our DFT code's without it, plus the changes that VASP finds in r²SCAN, since our DFT code can't add it with our PAW files that hold 4f electrons in the core."], "caution": "Some of these results are doubtful; see the notes after them.", "values": {"seebeck_coefficient_microvolt_per_K": null}, "structure": {"origin_choice": 2, "cell": {"a": 4.32, "c": 9.549}, "sites": [["Nd", "2c", 0.25, 0.25, 0.2757], ["Sb", "2a", 0.75, 0.25, 0], ["Te", "2c", 0.25, 0.25, 0.6234]], "relaxed_in": "r²SCAN+rVV10", "starting_structure": "a calculated one from the Materials Project"}, "ground_state": {"method": "r²SCAN+rVV10", "program": "our DFT code", "energy_above_hull_meV_per_atom": 0, "magnetic_order_without_4f_moments": "none"}, "notes_on_the_results": {"notes": ["The interpolation misses further points near the edges by about 30 meV, which is more than our check allows. So the figures are only a guide, and aren't counted as this crystal's values.", "The bands are r²SCAN's, corrected by a fit to HSE06's own levels at 78 k-points. Near the edges the fit misses a point that is left out of it by about 9 meV, on average.", "The bands have an overlap of 0.32 eV, against an overlap of 0.25 eV in r²SCAN. A narrow gap or an overlap can change much with the method, and these results with it. The 4f electrons of Nd are held in the core. That leaves out their moments, which would scatter the carriers, and their levels, which may lie in the gap and trap them.", "Within 0.3 eV of their bottom, the conduction bands have minima at a point near k = (0.45, 0, 0.02) (4 valleys), at a point near k = (0.3, 0.12, 0.02) (8 valleys, 0.20 eV higher) and at a point near k = (0.33, 0.1, 0.02) (8 valleys, 0.23 eV higher). Here k is in the reciprocal axes of the conventional cell. Valleys with a barrier of under 15 meV between them count as one.", "These bands leave out spin–orbit coupling, which our DFT code can't give with the PAW files that we made to hold 4f in the core. It would change the coefficient wherever it splits or moves a band's edge. In VASP's r²SCAN, the bands have an overlap of 0.29 eV with it, and an overlap of 0.34 eV without.", "If the real crystal has a gap, even HSE06 may leave it too narrow or closed, since the structure was relaxed without one, which can move the bonds that set it.", "The undoped crystal's own electrons and holes change the coefficient by 10 μV/K or more up to 10²⁰ per cm³ at 300 K, up to 10²⁰ at 600 K and up to 10²⁰ at 900 K, and the second set's often at heavier doping and lower temperature too. Those values, of which some even have their sign reversed, hang on the overlap, and on giving electrons and holes the same relaxation time.", "The undoped values hang on the overlap, and the coefficient above all on the assumption that electrons and holes have the same relaxation time. At 300 and 600 K the two sets disagree even in its sign, so the bands alone don't settle it.", "The values without an axis are for grains of all orientations side by side. It can conduct under 5% as well along c as it does at best, so the coefficient there is of little use, and a few carriers of the other sign can set it.", "The highest power factor is sought among the dopings of 10¹⁷ to 10²¹ per cm³ that give the coefficient the carriers' own sign, and leave the Fermi level within 0.5 eV of the overlap. At 300, 600 and 900 K its coefficient is under 100 μV/K in size, so the carriers' own conduction of heat would leave a poor thermoelectric."]}, "run_times": {"this_property": ["Our DFT code, r²SCAN single point, 2 runs (6 atoms): 7 s (64 k-points) and 10 s (216 k-points) on 4 vCPUs (AMD EPYC).", "Our DFT code, r²SCAN single point with band energies, 8 runs (6 atoms): from 7 s (100 k-points, bands at 10 k-points) to 17 s (128 k-points, bands at 92 k-points) on 4 vCPUs (AMD EPYC), summing to 90 s.", "Our DFT code, r²SCAN single point with band energies, 3 runs (6 atoms): from 8 s (100 k-points, bands at 260 k-points) to 9 s (100 k-points, bands at 271 k-points) on 16 vCPUs (AMD EPYC), summing to 26 s.", "Gaussian-process model of a hybrid's correction to the bands, 4 runs: 2 to 3 s each on 4 vCPUs (AMD EPYC), summing to 11 s.", "Our DFT code, HSE06 single point with band energies, 3 runs (6 atoms, 75 k-points, light settings): from 3.0 min (bands at 20 k-points) to 4.1 min (bands at 26 k-points) on 16 vCPUs (AMD EPYC), summing to 10 min.", "BoltzTraP2, band interpolation and Boltzmann transport (6 atoms, 6 bands, 641 irreducible k-points): 20 s on 4 vCPUs (AMD EPYC).", "BoltzTraP2, band interpolation and search for valleys (6 atoms, 6 bands, 641 irreducible k-points): 15 s on 4 vCPUs (AMD EPYC).", "Together these used 3.0 vCPU-hours."]}}